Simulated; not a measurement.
{"material": "Fm-3m LaS(100) on Pnma TiB(001)", "family": "joints between two conductors", "design": {"substrate": "TiB", "film": "LaS", "fit": 1}, "method": "One abrupt interface between two stoichiometric slabs in vacuum, at 0 K, with the film strained to the substrate. Indices are on the axes of each space group's standard setting. Each crystal was relaxed beforehand in r²SCAN+rVV10 in VASP. The learned potential PET-MAD ranked its faces and endings, and with D3 chose the arrangement, and but for magnetic metals and some other magnets set the film's thinning and inner displacements and each slab's far face, which DFT holds as they are. r²SCAN+rVV10 in our DFT code (PAW, 480 eV, dipole correction) relaxed up to 6 Å on each side of the interface, and the same atoms of each slab alone, for up to three pairs of endings. The values are those of the pair with the highest work of separation less the cost of its two cuts, which is the potential's less what the bare slabs gain in DFT.", "check_against_measurements": {"summary": "The works were compared with published values for 30 pairs. The 6 pairs of solid elements, whose values rest on estimated surface energies, were 0.27 J/m² off (root mean square), but the 24 of a metal on a carbide, nitride or boride, mostly measured as liquid drops and then raised by 28% (the median by which the solid metals' calculated surface energies exceed their liquids' measured surface tensions), were 1.3 J/m² too high on average, and their differences hardly beat predicting none (1.15 against 1.26 J/m²). The work functions of 41 faces, nearly all of elements, were 0.31 eV off, and 0.11 eV too low on average. Works between other compounds, and the distance, are unchecked. About a fifth of the library was added after this comparison: most of its magnets, ordered alloys and semimetals, every crystal of over 24 atoms, and those with Pr, Nd or a noble gas.", "properties": {"work of separation": {"bar": "missed, with an error in a change of 1.18 J/m², against a bar of 0.45 and 1.44 for predicting no change", "least_change_taken_as_resolved": "1.45 J/m²"}, "contact potential": {"bar": "missed, with an error in a change of 0.41 eV, against a bar of 0.30 and 0.82 for predicting no change", "least_change_taken_as_resolved": "0.45 eV"}}}, "warnings": ["Nothing tests how far the two crystals would react in time, or whether this interface could be grown. Other faces, endings or oxygen contents can give very different values."], "substrate": {"formula": "TiB", "space_group": "Pnma", "lattice_lengths_A": [6.101, 3.047, 4.554], "face": "(001)", "cells_in_the_ending": 1, "outer_planes_before_relaxing": "TiB, TiB at 1.1 Å, TiB at 2.3 Å", "on_the_relaxed_bare_face": "each element's outermost atom lies at a depth of 0.0 Å for Ti and 0.3 Å for B", "bare_work_function_eV": 3.8}, "film": {"formula": "LaS", "space_group": "Fm-3m", "lattice_lengths_A": [5.866, 5.866, 5.866], "face": "(100)", "cells_in_the_ending": 1, "outer_planes_before_relaxing": "LaS, LaS at 2.9 Å", "on_the_relaxed_bare_face": "each element's outermost atom lies at a depth of 0.0 Å for S and 0.2 Å for La", "note": "The lattice lengths are the unstrained crystal's, and the bare levels the strained film's.", "bare_work_function_eV": 2.0}, "fit": "2 cells of LaS(100) on 2 of TiB(001), with [010] along [010], in 37.2 Å² and 64 atoms; the film is strained by +4.0% and +3.9% in the plane and −1.4% along its normal", "values": {"work_of_separation_J_per_m2": 2.0, "shortest_distance_across_A": 2.42, "contact_potential_eV": -1.8}, "standard_errors": {}, "definitions": {"work_of_separation_J_per_m2": "The energy to part the interface into two relaxed slabs, with the film still strained.", "shortest_distance_across_A": "The shortest distance between an atom of the substrate and one of the film.", "contact_potential_eV": "The film's work function less the substrate's, on the bare faces that join."}, "search": ["the learned potential PET-MAD, with D3's dispersion, relaxed 30 placings of 3 pairs of endings, and has a work of separation of 2.20 J/m² for this one", "TiB ends, before relaxing and in one cell of its face, in TiB, TiB at 1.1 Å, TiB at 2.3 Å", "LaS ends, before relaxing and in one cell of its face, in LaS, LaS at 2.9 Å"], "other_endings": ["in the same DFT with TiB ending in TiB, TiB at 1.3 Å, TiB at 2.3 Å, which ranks 0.08 J/m² behind: contact potential −1.59 eV and work of separation 1.84 J/m², with a bare work function of 3.58 eV for TiB and S–Ti nearest across (its joined cell's furthest atom, of La, moved 0.53 Å)", "in the same DFT with TiB ending in B, TiB at 1.0 Å, TiB at 2.2 Å, which ranks 0.35 J/m² behind: contact potential −1.88 eV and work of separation 1.85 J/m², with a bare work function of 3.87 eV for TiB and La–B nearest across (its joined cell's furthest atom, of La, moved 0.52 Å)"], "bonding": "shortest distance across 2.42 Å (S–Ti, the film's atom first); contacts within 1.17 times their covalent radii and 0.7 Å of both atoms' shortest: S–Ti 5.4 per nm² at 2.42–2.62 Å, La–Ti 8.1 per nm² at 2.78–3.44 Å, La–B 16.1 per nm² at 2.83–3.28 Å", "structure": {"cell_A": [[6.094, 0.0, 0.0], [0.0, 6.101, 0.0], [0.0, 0.0, 38.4]], "symbols": "Ti B B Ti Ti B B Ti Ti B B Ti Ti B B Ti Ti B B Ti Ti B B Ti Ti B B Ti Ti B B Ti Ti B B Ti Ti B B Ti Ti B B Ti Ti B B Ti La S La S La S La S La S La S La S La S", "substrate_atoms": 48, "positions_from_the_learned_potential_A": [[2.28, 4.27, 7.46], [0.76, 5.84, 7.74], [2.28, 0.2, 8.41], [0.76, 1.95, 8.57], [0.76, 4.99, 9.79], [2.28, 3.22, 9.83], [0.76, 2.86, 10.74], [2.29, 1.08, 10.85], [2.29, 4.13, 12.02], [0.76, 5.92, 12.12], [2.29, 0.18, 13.02], [0.76, 1.97, 13.12], [0.76, 5.02, 14.29], [2.29, 3.23, 14.39], [0.76, 2.87, 15.29], [2.29, 1.09, 15.4], [2.29, 4.13, 16.56], [0.76, 5.91, 16.65], [2.29, 0.17, 17.57], [0.76, 1.95, 17.66], [0.75, 5.0, 18.79], [2.29, 3.2, 19.0], [0.79, 2.86, 19.75], [2.29, 0.96, 19.86], [5.33, 4.27, 7.46], [3.81, 5.84, 7.74], [5.33, 0.2, 8.41], [3.81, 1.95, 8.57], [3.81, 4.99, 9.79], [5.33, 3.22, 9.83], [3.81, 2.86, 10.74], [5.33, 1.08, 10.85], [5.33, 4.13, 12.02], [3.81, 5.92, 12.12], [5.33, 0.18, 13.02], [3.81, 1.97, 13.12], [3.81, 5.02, 14.29], [5.33, 3.23, 14.39], [3.81, 2.87, 15.29], [5.33, 1.09, 15.4], [5.33, 4.12, 16.56], [3.81, 5.91, 16.65], [5.33, 0.17, 17.54], [3.81, 1.95, 17.66], [3.82, 5.0, 18.8], [5.33, 3.26, 19.02], [3.79, 2.86, 19.75], [5.33, 1.26, 20.03], [5.34, 2.09, 30.7], [5.34, 5.14, 30.94], [5.34, 5.15, 27.96], [5.34, 2.09, 27.95], [5.34, 2.08, 25.13], [5.34, 5.09, 24.97], [5.34, 4.62, 21.78], [5.34, 1.68, 22.42], [2.29, 5.14, 30.7], [2.29, 2.09, 30.94], [2.29, 2.1, 27.96], [2.29, 5.15, 27.95], [2.29, 5.2, 25.01], [2.29, 2.14, 25.07], [2.29, 2.48, 22.16], [2.29, 5.5, 22.06]], "relaxed_positions_A": [[2.28, 4.27, 7.46], [0.76, 5.84, 7.74], [2.28, 0.2, 8.41], [0.76, 1.95, 8.57], [0.76, 4.99, 9.79], [2.28, 3.22, 9.83], [0.76, 2.86, 10.74], [2.29, 1.08, 10.85], [2.29, 4.13, 12.02], [0.76, 5.92, 12.12], [2.29, 0.18, 13.02], [0.76, 1.97, 13.12], [0.76, 5.02, 14.29], [2.29, 3.23, 14.39], [0.76, 2.86, 15.29], [2.29, 1.09, 15.39], [2.29, 4.13, 16.57], [0.76, 5.91, 16.66], [2.29, 0.18, 17.57], [0.77, 1.95, 17.66], [0.76, 4.99, 18.81], [2.29, 3.18, 19.0], [0.78, 2.83, 19.73], [2.29, 0.87, 19.93], [5.33, 4.27, 7.46], [3.81, 5.84, 7.74], [5.33, 0.2, 8.41], [3.81, 1.95, 8.57], [3.81, 4.99, 9.79], [5.33, 3.22, 9.83], [3.81, 2.86, 10.74], [5.33, 1.08, 10.85], [5.33, 4.13, 12.02], [3.81, 5.92, 12.12], [5.33, 0.18, 13.02], [3.81, 1.97, 13.12], [3.81, 5.02, 14.29], [5.33, 3.23, 14.39], [3.81, 2.86, 15.29], [5.33, 1.09, 15.4], [5.33, 4.13, 16.58], [3.81, 5.91, 16.66], [5.33, 0.18, 17.56], [3.8, 1.94, 17.66], [3.81, 4.99, 18.81], [5.33, 3.24, 19.0], [3.79, 2.83, 19.73], [5.33, 1.26, 20.08], [5.33, 2.17, 30.76], [5.33, 5.22, 31.0], [5.34, 5.22, 28.01], [5.33, 2.17, 28.0], [5.34, 2.14, 25.18], [5.34, 5.17, 25.03], [5.34, 4.76, 21.87], [5.34, 1.8, 22.45], [2.29, 5.22, 30.76], [2.29, 2.17, 31.0], [2.29, 2.17, 28.01], [2.29, 5.22, 28.0], [2.29, 5.27, 25.06], [2.29, 2.21, 25.09], [2.29, 2.59, 22.12], [2.29, 5.57, 22.14]], "largest_force_eV_per_A": 0.027}, "run_times": ["structure search with the learned potential PET-MAD and D3 (64 atoms): 144 s on 16 vCPUs (AMD EPYC).", "r²SCAN+rVV10 relaxation of a slab in our DFT code, 7 runs (16 to 64 atoms): 16 to 359 s each on 16 vCPUs (AMD EPYC, Intel Xeon).", "r²SCAN+rVV10 single point of a slab in our DFT code, 7 runs (16 to 64 atoms): 11 to 127 s each on 16 vCPUs (AMD EPYC, Intel Xeon)."]}